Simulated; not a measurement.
{"formula": "Sr2Ir3AgGe4", "space_group": "P-4m2", "property": "Mössbauer parameters", "of": {"nucleus": "193Ir"}, "method": {"name": "r²SCAN", "program": "dft", "known_error": "These runs use's own PAW data, which differ from the ground state's."}, "notes": ["Spin–orbit coupling is left out, which can move the gradients at and beside Ir. In our tests it moved some heavy elements' by next to nothing, and Bi's in Bi₂Se₃ by over half."], "caution": "Some of these results are doubtful; see the notes after them.", "values": {"sites": {"Ir1": {"isomer_shift_mm_per_s": -0.09, "quadrupole_splitting_mm_per_s": -0.07}, "Ir2": {"isomer_shift_mm_per_s": 0.75, "quadrupole_splitting_mm_per_s": -0.89, "Vzz_1e21_V_per_m2": -5.62, "asymmetry": 0.43, "Vzz_axis": "along c (towards a neighbouring Ge)"}}, "mean_isomer_shift_mm_per_s": 0.47}, "structure": {"cell": {"a": 4.38, "c": 10.132}, "sites": [["Sr", "2g", 0, 0.5, 0.2556], ["Ir", "1a", 0, 0, 0], ["Ir", "2g", 0, 0.5, 0.6216], ["Ag", "1b", 0.5, 0.5, 0], ["Ge", "1c", 0.5, 0.5, 0.5], ["Ge", "1d", 0, 0, 0.5], ["Ge", "2g", 0, 0.5, 0.8655]], "relaxed_in": "r²SCAN", "starting_structure": "a calculated one from the Alexandria database"}, "ground_state": {"method": "r²SCAN", "program": "dft", "energy_above_hull_meV_per_atom": 113, "magnetic_order": "none"}, "notes_on_the_results": {"notes": ["The parameters are for atoms at rest. Velocities are for the γ ray of 73 keV. The splitting has the sign of eQVzz, for the ground level's tabulated quadrupole moment Q of +751 mb (Stone, IAEA, INDC(NDS)-0833, 2021). A site's number counts its element's sites in the structure's order.", "At Ir1, a coarser mesh of k-points changes the quadrupole splitting by 0.03 mm/s.", "So its gradient, in 10²¹ V/m², isn't given as a value: Vzz = −0.44 along c and η = 0.", "By Löwdin's projections in the DFT code, Ir1's d orbitals hold 8.15 electrons, and dxy + dx²−y² − (dxz + dyz)/2 − dz² is −0.18, with z along the axis of Vzz; Ir2's d orbitals hold 8.13 electrons, and dxy + dx²−y² − (dxz + dyz)/2 − dz² is −0.03, with z along the axis of Vzz. These counts move charge from anions to cations, so they compare only between sites with like neighbours, and to about 0.03 electron. A positive imbalance makes Vzz more positive, but uneven p orbitals, which aren't counted, often outweigh it.", "The isomer shift is against Ir metal, from the density at the nucleus by a straight line that is fitted to the measured shifts of 7 sites. So few sites make the known error itself unsure, and five of them are complex ions, which we calculated in salts of our own choice."]}, "run_times": {"this_property": ["r²SCAN single point with electric field gradients (10 atoms, 2,028 k-points): 2.7 min on 4 vCPUs (Intel Xeon).", "r²SCAN single point with electric field gradients on a coarser k-mesh as a check (10 atoms, 968 k-points): 48 s on 4 vCPUs (Intel Xeon).", "r²SCAN single point (10 atoms, 432 k-points): 41 s on 4 vCPUs (AMD EPYC).", "Together these used 17 vCPU-minutes."]}}